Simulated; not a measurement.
{"formula": "Al2SiTe", "space_group": "I-42d", "property": "dielectric response", "method": {"name": "r²SCAN perturbation theory for the field, and r²SCAN+rVV10 finite displacements for the vibrations, at 0 K", "program": "dft", "known_error": "In our tests against measurements, in r²SCAN, electronic permittivities of main-group and closed-shell compounds were typically 4% too high (65 crystals), and static ones under 20 were 4% off (85, mostly measured at room temperature)."}, "notes": ["In our tests on crystals that have gaps under 1.5 eV and no Pb or Bi, the electronic permittivity was up to 40% off.", "The indices and the reflectance, at normal incidence, hold well below the gap and above the vibrations, and the polarisability is by Clausius and Mossotti's relation. A single permittivity is a mean over directions, and the single index and the reflectance follow from the mean electronic permittivity. The principal indices are listed lowest first, and the birefringence is their spread.", "Tensors have x along a and y in the plane of a and b, and a Born tensor is that of the atom at its site's listed position, with a row for each direction of the field.", "The listed frequencies are harmonic, at Γ and transverse, with each degenerate set given once. Stability away from Γ wasn't calculated.", "The static permittivity is for a cell that keeps its shape, so it leaves out any part from a piezoelectric strain.", "The values leave out spin–orbit coupling.", "The remaining notes are on the crystal's structure and ground state.", "The gap in r²SCAN+rVV10 is typically 20 to 30% too narrow, by our tests.", "With spin–orbit coupling a gap in r²SCAN+rVV10 is usually too narrow, so it needn't be nearer the real one than the gap without."], "caution": "Some of these results are doubtful; see the notes after them.", "structure": {"cell": {"a": 5.941, "c": 11.883}, "sites": [["Al", "8d", 0.2047, 0.25, 0.125], ["Si", "4a", 0, 0, 0], ["Te", "4b", 0, 0, 0.5]], "relaxed_in": "r²SCAN+rVV10", "starting_structure": "a calculated one from the Alexandria database"}, "values": {"static_permittivity": 11.9, "electronic_permittivity": 9.69, "ionic_permittivity": 2.22, "refractive_index": 3.11, "principal_refractive_indices": [3.097, 3.12, 3.12], "birefringence": 0.023, "reflectance_below_the_gap": 0.264, "electronic_polarisability_Å3_per_formula_unit": 18.6, "static_permittivity_tensor": [[12.1, 0, 0], [0, 12.1, 0], [0, 0, 11.6]], "electronic_permittivity_tensor": [[9.73, 0, 0], [0, 9.73, 0], [0, 0, 9.59]], "born_charges_e": [{"site": "Al", "mean": 2.04, "tensor": [[2.15, 0, 0], [0, 2.0, -0.08], [0, 0.05, 1.98]]}, {"site": "Si", "mean": -1.87, "tensor": [[-1.86, -0.01, 0], [0.01, -1.86, 0], [0, 0, -1.9]]}, {"site": "Te", "mean": -2.22, "tensor": [[-2.3, 0.03, 0], [-0.03, -2.3, 0], [0, 0, -2.05]]}], "infrared_active_frequencies_cm-1": [79, 134, 135, 187, 226, 239, 372, 450, 473], "permittivity_that_each_adds": [0.0, 0.05, 0.01, 0.32, 0.59, 0.4, 0.36, 0.3, 0.21], "other_optical_frequencies_cm-1": [106, 211, 288, 296, 379, 394], "highest_polar_longitudinal_frequency_cm-1": 489}, "ground_state": {"method": "r²SCAN+rVV10", "program": "dft", "energy_above_hull_meV_per_atom": 41, "magnetic_order": "none"}, "notes_on_the_results": {"notes": ["The least direct gap is only 1.23 eV in r²SCAN, whose gaps are usually too narrow, so the electronic permittivity and the figures that follow from it may be too large. In our tests r²SCAN's ε∞ was 7% above measurement in GaAs, but 29% in Cu₂O, whose band edge has d states.", "Of the 2.22 that the ions add to the mean permittivity, 0.59 comes from the vibration at 226 cm⁻¹ (kinetic energy 75% Al and 24% Te), 0.40 from that at 239 cm⁻¹ (87% Al and 13% Te) and 0.36 from that at 372 cm⁻¹ (63% Si and 36% Al). The lowest vibration that adds 0.1 or more is at 187 cm⁻¹ (42% Al, 30% Te and 28% Si), and adds 0.32. The polar vibrations' mean frequency, weighted by what each adds and taken over inverse squares, is 259 cm⁻¹. That leaves out those under 187 cm⁻¹, which together add only 0.06.", "The lowest optical vibration's kinetic energy is 73% Te and 23% Al, and the highest one's 50% Al and 50% Si."]}, "run_times": {"this_property": ["r²SCAN+rVV10 finite-difference Γ-point phonons with their ground state (8 atoms, 147 k-points): 76 s on 4 vCPUs (Intel Xeon 6975P-C).", "r²SCAN DFPT permittivity and Born charges with their ground state (8 atoms, 147 k-points, 8×8×8 k-mesh for the density and further k-points of its own for the field's response): 3.1 min on 4 vCPUs (AMD EPYC 7R32).", "Together these used 18 vCPU-minutes."]}}